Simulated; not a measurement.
{"formula": "Ca2[B3O3(OH)6](OH)·3H2O", "space_group": "P-1", "property": "electric field gradients and quadrupole couplings", "method": {"name": "r²SCAN", "program": "dft", "known_error": "In our tests on 74 crystals, 83 quadrupole couplings of various elements lay typically 10% from the measured ones, and within 25% four times in five, though small ones can be far off."}, "notes": ["The gradients are for atoms at rest. Vzz is the tensor's principal value of largest size. A coupling is the size of eQVzz/h, for the isotope's tabulated quadrupole moment Q (Stone, IAEA, INDC(NDS)-0833, 2021). A site's number counts its element's sites in the structure's order.", "Our tests had no ²H. Where water or a CH₃, NH₃ or NH₄ group turns, a measured coupling is an average, and can be far smaller.", "The remaining notes are on the crystal's structure and ground state.", "The gap in r²SCAN is typically 20 to 30% too narrow, by our tests."], "caution": "Some of these results are doubtful; see the notes after them.", "values": {"sites": {"Ca1": {"Vzz_1e21_V_per_m2": 0.66, "asymmetry": 0.79, "isotope": "43Ca", "quadrupole_coupling_size_MHz": 0.649, "highest_NQR_line_MHz": 0.13}, "Ca2": {"Vzz_1e21_V_per_m2": -1.19, "asymmetry": 0.56, "isotope": "43Ca", "quadrupole_coupling_size_MHz": 1.17, "highest_NQR_line_MHz": 0.243}, "H1": {"Vzz_1e21_V_per_m2": 3.74, "asymmetry": 0.07, "isotope": "2H", "quadrupole_coupling_size_MHz": 0.259, "highest_NQR_line_MHz": 0.199}, "H2": {"Vzz_1e21_V_per_m2": 2.65, "asymmetry": 0.14, "isotope": "2H", "quadrupole_coupling_size_MHz": 0.183, "highest_NQR_line_MHz": 0.143}, "H3": {"Vzz_1e21_V_per_m2": 2.96, "asymmetry": 0.06, "isotope": "2H", "quadrupole_coupling_size_MHz": 0.205, "highest_NQR_line_MHz": 0.157}, "H4": {"Vzz_1e21_V_per_m2": 3.87, "asymmetry": 0.08, "isotope": "2H", "quadrupole_coupling_size_MHz": 0.267, "highest_NQR_line_MHz": 0.206}, "H5": {"Vzz_1e21_V_per_m2": 2.03, "asymmetry": 0.17, "isotope": "2H", "quadrupole_coupling_size_MHz": 0.14, "highest_NQR_line_MHz": 0.111}, "H6": {"Vzz_1e21_V_per_m2": 3.98, "asymmetry": 0.1, "isotope": "2H", "quadrupole_coupling_size_MHz": 0.275, "highest_NQR_line_MHz": 0.213}, "H7": {"Vzz_1e21_V_per_m2": 3.62, "asymmetry": 0.06, "isotope": "2H", "quadrupole_coupling_size_MHz": 0.25, "highest_NQR_line_MHz": 0.191}, "H8": {"Vzz_1e21_V_per_m2": 3.34, "asymmetry": 0.11, "isotope": "2H", "quadrupole_coupling_size_MHz": 0.231, "highest_NQR_line_MHz": 0.179}, "H9": {"Vzz_1e21_V_per_m2": 3.37, "asymmetry": 0.11, "isotope": "2H", "quadrupole_coupling_size_MHz": 0.233, "highest_NQR_line_MHz": 0.181}, "H10": {"Vzz_1e21_V_per_m2": 3.4, "asymmetry": 0.1, "isotope": "2H", "quadrupole_coupling_size_MHz": 0.235, "highest_NQR_line_MHz": 0.182}, "H11": {"Vzz_1e21_V_per_m2": 3.27, "asymmetry": 0.07, "isotope": "2H", "quadrupole_coupling_size_MHz": 0.226, "highest_NQR_line_MHz": 0.173}, "H12": {"Vzz_1e21_V_per_m2": 4.15, "asymmetry": 0.03, "isotope": "2H", "quadrupole_coupling_size_MHz": 0.287, "highest_NQR_line_MHz": 0.217}, "H13": {"Vzz_1e21_V_per_m2": 3.28, "asymmetry": 0.09, "isotope": "2H", "quadrupole_coupling_size_MHz": 0.226, "highest_NQR_line_MHz": 0.175}, "B1": {"Vzz_1e21_V_per_m2": 0.2, "asymmetry": 0.37, "Vzz_axis": "at 76° to its shortest bond (to O)", "isotope": "11B", "quadrupole_coupling_size_MHz": 0.199, "highest_NQR_line_MHz": 0.102}, "B2": {"Vzz_1e21_V_per_m2": -0.28, "asymmetry": 0.98, "isotope": "11B", "quadrupole_coupling_size_MHz": 0.278, "highest_NQR_line_MHz": 0.16}, "B3": {"Vzz_1e21_V_per_m2": -0.24, "asymmetry": 0.37, "Vzz_axis": "at 21° to its shortest bond (to O)", "isotope": "11B", "quadrupole_coupling_size_MHz": 0.235, "highest_NQR_line_MHz": 0.12}, "O1": {"Vzz_1e21_V_per_m2": 11.9, "asymmetry": 0.6, "isotope": "17O", "quadrupole_coupling_size_MHz": 7.37, "highest_NQR_line_MHz": 2.08}, "O2": {"Vzz_1e21_V_per_m2": -12.3, "asymmetry": 0.95, "isotope": "17O", "quadrupole_coupling_size_MHz": 7.64, "highest_NQR_line_MHz": 2.04}, "O3": {"Vzz_1e21_V_per_m2": 10.0, "asymmetry": 0.79, "isotope": "17O", "quadrupole_coupling_size_MHz": 6.21, "highest_NQR_line_MHz": 1.7}, "O4": {"Vzz_1e21_V_per_m2": 8.89, "asymmetry": 0.64, "isotope": "17O", "quadrupole_coupling_size_MHz": 5.5, "highest_NQR_line_MHz": 1.55}, "O5": {"Vzz_1e21_V_per_m2": 11.3, "asymmetry": 0.61, "isotope": "17O", "quadrupole_coupling_size_MHz": 7.01, "highest_NQR_line_MHz": 1.98}, "O6": {"Vzz_1e21_V_per_m2": -12.7, "asymmetry": 0.84, "isotope": "17O", "quadrupole_coupling_size_MHz": 7.84, "highest_NQR_line_MHz": 2.13}, "O7": {"Vzz_1e21_V_per_m2": 8.52, "asymmetry": 0.82, "isotope": "17O", "quadrupole_coupling_size_MHz": 5.28, "highest_NQR_line_MHz": 1.44}, "O8": {"Vzz_1e21_V_per_m2": 7.96, "asymmetry": 0.88, "isotope": "17O", "quadrupole_coupling_size_MHz": 4.93, "highest_NQR_line_MHz": 1.33}, "O9": {"Vzz_1e21_V_per_m2": 10.5, "asymmetry": 0.73, "isotope": "17O", "quadrupole_coupling_size_MHz": 6.48, "highest_NQR_line_MHz": 1.79}, "O10": {"Vzz_1e21_V_per_m2": 10.6, "asymmetry": 0.91, "isotope": "17O", "quadrupole_coupling_size_MHz": 6.54, "highest_NQR_line_MHz": 1.76}, "O11": {"Vzz_1e21_V_per_m2": -12.6, "asymmetry": 0.9, "isotope": "17O", "quadrupole_coupling_size_MHz": 7.83, "highest_NQR_line_MHz": 2.1}, "O12": {"Vzz_1e21_V_per_m2": -11.0, "asymmetry": 0.94, "isotope": "17O", "quadrupole_coupling_size_MHz": 6.78, "highest_NQR_line_MHz": 1.81}, "O13": {"Vzz_1e21_V_per_m2": 12.4, "asymmetry": 0.16, "isotope": "17O", "quadrupole_coupling_size_MHz": 7.65, "highest_NQR_line_MHz": 2.28}}}, "structure": {"cell": {"a": 7.268, "b": 7.929, "c": 9.824, "alpha": 107.53, "beta": 110.82, "gamma": 94.74}, "sites": [["Ca", "2i", 0.0819, 0.3852, 0.328], ["Ca", "2i", 0.2418, 0.4187, 0.9652], ["H", "2i", 0.0055, 0.2464, 0.5981], ["H", "2i", 0.0764, 0.0432, 0.3771], ["H", "2i", 0.1277, 0.1302, 0.0834], ["H", "2i", 0.1504, 0.9344, 0.6488], ["H", "2i", 0.3072, 0.4933, 0.6897], ["H", "2i", 0.3379, 0.6475, 0.6272], ["H", "2i", 0.3588, 0.75, 0.9431], ["H", "2i", 0.3344, 0.0621, 0.9993], ["H", "2i", 0.3735, 0.9946, 0.572], ["H", "2i", 0.3946, 0.0705, 0.8586], ["H", "2i", 0.4134, 0.5945, 0.2983], ["H", "2i", 0.4366, 0.2966, 0.7764], ["H", "2i", 0.4679, 0.2724, 0.4607], ["B", "2i", 0.135, 0.7835, 0.0281], ["B", "2i", 0.1903, 0.7369, 0.2876], ["B", "2i", 0.3561, 0.029, 0.2876], ["O", "2i", 0.0017, 0.68, 0.3056], ["O", "2i", 0.0117, 0.869, 0.6059], ["O", "2i", 0.0812, 0.2405, 0.0706], ["O", "2i", 0.1427, 0.6694, 0.1214], ["O", "2i", 0.2168, 0.6988, 0.9102], ["O", "2i", 0.2342, 0.548, 0.609], ["O", "2i", 0.2408, 0.9692, 0.1186], ["O", "2i", 0.2581, 0.932, 0.3593], ["O", "2i", 0.3325, 0.6317, 0.3595], ["O", "2i", 0.3646, 0.2239, 0.3536], ["O", "2i", 0.3778, 0.1422, 0.9522], ["O", "2i", 0.4361, 0.0077, 0.6821], ["O", "2i", 0.4476, 0.4259, 0.8205]], "relaxed_in": "r²SCAN", "starting_structure": "a measured one from the Crystallography Open Database"}, "ground_state": {"method": "r²SCAN", "program": "dft", "energy_above_hull_meV_per_atom": 2, "magnetic_order": "none"}, "notes_on_the_results": {"notes": ["By Löwdin's projections, B1's p orbital along the axis of Vzz holds 0.58 electrons, and the two across it 0.59 each on average; B2's p orbital along the axis of Vzz holds 0.60 electrons, and the two across it 0.58 each on average; B3's p orbital along the axis of Vzz holds 0.58 electrons, and the two across it 0.58 each on average. These counts move charge from anions to cations, so they compare only between sites with like neighbours, and to about 0.03 electron. In our tests an imbalance of under 0.2 electron followed the gradient poorly.", "Where the asymmetry is near 1, Vzz's sign and axis say little."]}, "run_times": {"this_property": ["r²SCAN single point with electric field gradients (62 atoms, 84 k-points): 28 s on 16 vCPUs (AMD EPYC).", "r²SCAN single point (62 atoms, 84 k-points): 35 s on 16 vCPUs (AMD EPYC).", "Together these used 17 vCPU-minutes."]}}